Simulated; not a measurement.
{"formula": "Sc2MgAu4Zn", "space_group": "R-3m", "property": "plasma frequency and Fermi velocity", "method": {"name": "r²SCAN", "program": "The DFT code and BoltzTraP2 26.3.1", "known_error": "In our tests on 28 metals, its plasma frequencies missed the measured ones by 13% in the median and were mostly too high, most of all in the magnets Fe and FeSn, at 1.7 and 2.6 times the measured."}, "notes": ["BoltzTraP2 interpolated the bands from 2891 irreducible k-points. The sums over the Fermi surface are at 300 K, without spin–orbit coupling. The plasma frequency is Drude's, unscreened. All electrons are taken to have one mean free path λ, which isn't calculated. Correlations that make electrons heavier are left out."], "structure": {"cell": {"a": 4.655, "c": 22.823}, "sites": [["Sc", "6c", 0, 0, 0.2478], ["Mg", "3a", 0, 0, 0], ["Au", "6c", 0, 0, 0.1242], ["Au", "6c", 0, 0, 0.3745], ["Zn", "3b", 0, 0, 0.5]], "relaxed_in": "r²SCAN", "starting_structure": "a calculated one from the Alexandria database"}, "values": {"plasma_frequency_eV": 5.97, "rms_fermi_velocity_1e5_m_per_s": 7.23, "resistivity_times_mean_free_path_1e-16_ohm_m2": 10.6, "lowest_plasma_frequency_eV": 5.96, "highest_plasma_frequency_eV": 6.0, "resistivity_times_mean_free_path_along_best_axis_1e-16_ohm_m2": 10.5, "resistivity_times_mean_free_path_along_worst_axis_1e-16_ohm_m2": 10.7}, "ground_state": {"method": "r²SCAN", "program": "dft", "energy_above_hull_meV_per_atom": 24, "magnetic_order": "none"}, "notes_on_the_results": {"notes": ["The plasma frequency is 5.96 eV in the ab plane and 6.00 along c, with a root mean square of 5.97. On their own k-mesh, these sums have 0.47 states per eV and atom at the Fermi level.", "The resistivity times λ is 10.5 × 10⁻¹⁶ Ω m² in the ab plane and 10.7 along c, with a harmonic mean of 10.6."]}, "run_times": {"this_property": ["r²SCAN single point with band energies, 2 runs (8 atoms, 338 k-points): 14 s (bands at 58 k-points) and 19 s (bands at 144 k-points) on 4 vCPUs (AMD EPYC).", "r²SCAN single point with band energies, 9 runs (8 atoms, 338 k-points): from 12 s (bands at 320 k-points) to 20 s (bands at 964 k-points) on 16 vCPUs (AMD EPYC), summing to 2.5 min.", "BoltzTraP2, band interpolation and Boltzmann transport, 5 runs (8 atoms, 6 bands): from 8 s (58 irreducible k-points) to 70 s (2,891 irreducible k-points) on 4 vCPUs (AMD EPYC), summing to 1.9 min.", "Together these used 49 vCPU-minutes."]}}